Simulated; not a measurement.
{"formula": "CsTa3O6(SeO3)2", "space_group": "P-3m1", "property": "the gap and the moments in a hybrid functional", "method": {"name": "a hybrid functional, starting from the crystal as relaxed in r²SCAN", "program": "dft", "settings": {"hybrid": "PBE0"}, "run_in": "PBE0", "as_run": ["The DFT code calculated the crystal as relaxed in r²SCAN, with no atom moved, in PBE0, which has 25% exact exchange at every range, with the rest of exchange and correlation from PBE."], "in_general": "Bands and any moments are made self-consistent in the hybrid from the ground state's magnetic order, with atoms held and without spin–orbit coupling. The less a crystal screens, the more exact exchange it needs. In our tests against 125 nonmagnetic solids' measured gaps, HSE06 was mostly nearer where PBE0 gave under 5 eV, which averaged 0.5 too wide. PBE0 was nearer above. Beyond 6.5 eV both fell short. The DFT code gives the levels and the moments, and our own scripts find the band edges among them."}, "notes": ["The DFT code calculated the crystal as relaxed in r²SCAN, with no atom moved, in PBE0, which has 25% exact exchange at every range, with the rest of exchange and correlation from PBE."], "structure": {"cell": {"a": 5.549, "c": 10.662}, "sites": [["Cs", "1a", 0, 0, 0], ["Ta", "1b", 0, 0, 0.5], ["Ta", "2d", "1/3", "2/3", 0.3016], ["Se", "2d", "1/3", "2/3", 0.7501], ["O", "6i", 0.1658, 0.8342, 0.3918], ["O", "6i", 0.4925, 0.5075, 0.8233]], "relaxed_in": "r²SCAN", "starting_structure": "a measured one from the Crystallography Open Database"}, "values": {"band_gap_by_PBE0_in_eV": 4.94}, "notes_on_the_results": {"notes": ["Band gap (PBE0): 4.94 eV, direct, at Γ. r²SCAN's own gap is 3.16 eV, and direct."]}, "run_times": {"this_calculation": ["PBE0 single point with band energies (18 atoms, 36 k-points, bands at 4 k-points): 29 s on 16 vCPUs (AMD EPYC)."]}}